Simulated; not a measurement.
{"formula": "Sr2NiPtO6", "space_group": "P2_1/c", "property": "band gap", "method": {"name": "HSE06, without phonons or spin–orbit coupling", "program": "dft", "known_error": "In our tests on 44 magnetic insulators of 3d metals, HSE06 missed the measured gap, mostly an edge of absorption, by 0.7 eV on average, and was usually too wide."}, "notes": ["The least direct gap is taken within one spin.", "HSE06's band edges were sought on its k-mesh, at points where the ground state's bands lie at or near their edges, and where its own levels pointed to a narrower gap. So a place that symmetry doesn't fix is usually taken from those bands, and is only rough.", "HSE06 with spin–orbit coupling isn't set up here for magnets.", "Spin–orbit coupling, which is left out, may change this gap.", "Coordinates of k are in the reciprocal axes of the conventional cell.", "The remaining notes are on the crystal's structure and ground state.", "The magnetic orders were compared without spin–orbit coupling, which is strong on Pt, and can change which is lowest.", "r²SCAN+U can choose the wrong magnetic order, or give one to a crystal that really has none."], "caution": "Some of these results are doubtful; see the notes after them.", "structure": {"cell": {"a": 5.596, "b": 5.561, "c": 9.662, "beta": 125.35}, "sites": [["Sr", "4e", 0.2526, 0.0239, 0.7493], ["Ni", "2a", 0, 0, 0], ["Pt", "2d", 0.5, 0, 0.5], ["O", "4e", 0.1991, 0.0056, 0.2556], ["O", "4e", 0.2564, 0.7151, 0.0294], ["O", "4e", 0.3156, 0.2245, 0.0294]], "relaxed_in": "r²SCAN+U (U = 2.4 eV on Ni)", "starting_structure": "a calculated one from the Alexandria database"}, "values": {"band_gap_eV": 0.48, "gap_type": "indirect", "valence_top_at": "near k = (0.4, 0.2, −0.67)", "conduction_bottom_at": "zone-boundary point k = (0.5, 0, 0)", "least_direct_gap_eV": 0.61, "least_direct_gap_at": "near k = (0.5, 0.07, 0)", "band_gap_with_spin_orbit_eV": null, "sizes_of_the_largest_moments_within_atomic_spheres_μB": {"Ni": 1.75, "Pt": 0.69, "O": 0.22}}, "ground_state": {"method": "r²SCAN+U", "program": "dft", "energy_above_hull_meV_per_atom": 40, "band_gap_eV": 0.0, "band_gap_with_spin_orbit_eV": 0.0, "magnetic_order": "ferromagnetic", "kind_of_order_is_decided_in_this_method": false}, "notes_on_the_results": {"notes": ["Both edges belong to the minority spin.", "HSE06 can hold up moments and open a false gap in a compound of a 4d or 5d metal that is really a metal, as many ruthenates and molybdates are.", "The remaining notes are on the crystal's structure and ground state.", "The magnetic order is undecided, since the lowest states are too close to rank with confidence.", "The crystal comes out as a metal with its U, which suits insulators: a U favours moments, and an order of charges or orbitals that would open a gap can be missed."]}, "run_times": {"this_property": ["HSE06 single point with band energies, 7 runs (20 atoms, 75 k-points, spin-polarised): from 2.6 min (bands at 1 k-point) to 3.2 min (bands at 15 k-points) on 16 vCPUs (AMD EPYC), summing to 21 min.", "PBEsol+U single point, 4 runs (20 atoms, 12 k-points, spin-polarised): 9 to 12 s each on 4 vCPUs (AMD EPYC), summing to 44 s.", "PBEsol+U search for the lowest filling of the orbitals (20 atoms, 12 k-points, spin-polarised, light settings): 80 s on 4 vCPUs (AMD EPYC).", "Together these used 5.8 vCPU-hours."]}}